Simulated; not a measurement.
{"formula": "Y6PdZn5", "space_group": "Immm", "property": "plasma frequency and Fermi velocity", "method": {"name": "r²SCAN", "program": "The DFT code and BoltzTraP2 26.3.1", "known_error": "In our tests on 28 metals, its plasma frequencies missed the measured ones by 13% in the median and were mostly too high, most of all in the magnets Fe and FeSn, at 1.7 and 2.6 times the measured."}, "notes": ["BoltzTraP2 interpolated the bands from 2236 irreducible k-points. The sums over the Fermi surface are at 300 K, without spin–orbit coupling. The plasma frequency is Drude's, unscreened. All electrons are taken to have one mean free path λ, which isn't calculated. Correlations that make electrons heavier are left out."], "values": {"plasma_frequency_eV": 3.21, "rms_fermi_velocity_1e5_m_per_s": 3.51, "resistivity_times_mean_free_path_1e-16_ohm_m2": 17.9, "lowest_plasma_frequency_eV": 3.0, "highest_plasma_frequency_eV": 3.54, "resistivity_times_mean_free_path_along_best_axis_1e-16_ohm_m2": 15.3, "resistivity_times_mean_free_path_along_worst_axis_1e-16_ohm_m2": 19.6}, "structure": {"cell": {"a": 5.023, "b": 7.09, "c": 15.081}, "sites": [["Y", "4g", 0, 0.2461, 0], ["Y", "8l", 0, 0.2522, 0.3352], ["Pd", "2b", 0, 0.5, 0.5], ["Zn", "2c", 0.5, 0.5, 0], ["Zn", "4i", 0, 0, 0.1725], ["Zn", "4j", 0.5, 0, 0.3319]], "relaxed_in": "r²SCAN", "starting_structure": "a calculated one from the Alexandria database"}, "ground_state": {"method": "r²SCAN", "program": "dft", "energy_above_hull_meV_per_atom": 2, "magnetic_order": "none"}, "notes_on_the_results": {"notes": ["The plasma frequency is 3.54 eV along a, 3.07 along c and 3.00 along b, with a root mean square of 3.21. On their own k-mesh, these sums have 0.72 states per eV and atom at the Fermi level.", "The resistivity times λ is 15.3 × 10⁻¹⁶ Ω m² along a, 19.4 along c and 19.6 along b, with a harmonic mean of 17.9."]}, "run_times": {"this_property": ["r²SCAN single point with band energies, 10 runs (12 atoms, 200 k-points): from 10 s (bands at 50 k-points) to 42 s (bands at 1,118 k-points) on 16 vCPUs (AMD EPYC), summing to 4.7 min.", "BoltzTraP2, band interpolation and Boltzmann transport, 5 runs (12 atoms, 7 bands): from 3 s (50 irreducible k-points) to 24 s (2,236 irreducible k-points) on 4 vCPUs (AMD EPYC), summing to 41 s.", "Together these used 78 vCPU-minutes."]}}